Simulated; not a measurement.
{"formula": "CsCdAmTe3", "space_group": "Cmcm", "property": "band gap", "method": {"name": "HSE06, without phonons or spin–orbit coupling", "program": "our DFT code", "known_error": "We have no test on such magnets, and in our tests on four magnetic dioxides of actinides HSE06 missed the measured gap by 0.3 eV on average."}, "notes": ["The least direct gap is taken within one spin.", "With americium this gap may depend on the code: in our one test, of its diiodide, VASP's was 0.4 eV narrower than our DFT code's.", "HSE06's band edges were sought on its k-mesh, at points where the ground state's bands lie at or near their edges, and where its own levels pointed to a narrower gap. So a place that symmetry doesn't fix is usually taken from those bands, and is only rough.", "HSE06 with spin–orbit coupling isn't set up here for magnets.", "Spin–orbit coupling, which is left out, splits a partly filled f shell, and may change this gap markedly.", "Coordinates of k are in the reciprocal axes of the conventional cell.", "The remaining notes are on the crystal's structure and ground state.", "Nearly all the compounds of Am from which the hull is built are copies of like elements' compounds, so a missing competing phase is likelier than usual.", "A partly filled 5f shell has several states in r²SCAN, and a calculation can end in one that is up to 0.1 eV per atom above the lowest, with another gap and another ranking of the magnetic orders. In our tests, r²SCAN's volumes for metals with moments on americium ran from 4 to 15% too large. In our tests against measurement, r²SCAN bound trivalent americium too weakly, by about 0.8 eV for each Am atom, and tetravalent by 0.4. So it can make americium divalent where it really isn't.", "The ground state's moments on americium are the spins alone, without the orbital moments that spin–orbit coupling brings. In trivalent americium, the usual kind, the orbital moment cancels the spin, so americium may really have no moment.", "DFT can miss strong correlation in the 5f bands of americium, so the real states at the Fermi level may be quite different.", "r²SCAN+rVV10 can give a metal moments that are too large, or that the real one lacks, and can choose the wrong order."], "caution": "The crystal's structure or ground state is in some doubt; see the notes after the results.", "values": {"band_gap_eV": 0.34, "gap_type": "indirect", "valence_top_at": "Γ", "conduction_bottom_at": "near k = (0.47, 0, 0.5)", "least_direct_gap_eV": 0.83, "least_direct_gap_at": "near k = (0, 0.74, 0)", "band_gap_with_spin_orbit_eV": null}, "structure": {"cell": {"a": 4.573, "b": 16.602, "c": 11.96}, "sites": [["Cs", "4c", 0, 0.2528, 0.25], ["Cd", "4c", 0, 0.5397, 0.25], ["Am", "4a", 0, 0, 0], ["Te", "4c", 0, 0.9351, 0.25], ["Te", "8f", 0, 0.3734, 0.549]], "relaxed_in": "r²SCAN+rVV10", "starting_structure": "a guess, made by putting other elements into another crystal's structure, with its cell estimated from like compounds, by learned potentials and a fit to DFT's volumes"}, "ground_state": {"method": "r²SCAN+rVV10", "program": "our DFT code", "energy_above_hull_meV_per_atom": 2, "band_gap_eV": 0.0, "band_gap_with_spin_orbit_eV": 0.0, "magnetic_order": "ferromagnetic", "kind_of_order_is_decided_in_this_method": false}, "notes_on_the_results": {"notes": ["Both edges belong to the majority spin.", "The remaining notes are on the crystal's structure and ground state.", "The magnetic order is undecided, since the lowest states are too close to rank with confidence."]}, "run_times": {"this_property": ["Our DFT code, HSE06 single point with band energies, 4 runs (12 atoms, 48 k-points, spin-polarised): from 20 min to 30 min (both of those: bands at 4 k-points) on 32 vCPUs (Intel Xeon), summing to 96 min.", "Our DFT code, PBEsol+U single point, 2 runs (12 atoms, 10 k-points, spin-polarised): 34 to 38 s each on 4 vCPUs (Intel Xeon).", "Our DFT code, PBEsol+U search for the lowest filling of the orbitals (12 atoms, 10 k-points, spin-polarised, light settings): 23 s on 4 vCPUs (Intel Xeon).", "Together these used 51 vCPU-hours."]}}